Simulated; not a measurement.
{"formula": "ZnSiAs2", "space_group": "I-42d", "property": "point defect", "of": {"defect": "interstitial As"}, "method": {"name": "HSE06 supercell at one k-point, with the atoms held where r²SCAN left them after a search in PBEsol, and corrected for its size", "program": "VASP 6.6.1, with our DFT code for the band gap and the permittivities, and pydefect 0.10.1 for the correction", "known_error": "This sort of defect wasn't checked systematically, but donors' levels deeper than 0.1 eV were 0.3 eV from measured ones on average, and anion vacancies' 0.5 eV."}, "notes": ["Each charge's spin was chosen in PBEsol, at a k-point that splits degenerate levels, so a higher one may be the true one. Only its likeliest places were calculated, so a lower one may have been missed. Only the nearest neighbours are listed, so longer bonds may be left out.", "The remaining notes are on the crystal's structure and ground state.", "The gap in r²SCAN is typically 20 to 30% too narrow, by our tests."], "caution": "Some of these results are doubtful; see the notes after them.", "values": {"host_band_gap_eV": 1.77, "stable_charges": [1, 0, -1], "transition_levels": [{"charges": "+1/0", "above_valence_band_eV": 0.9, "below_conduction_band_eV": 0.86}, {"charges": "0/-1", "above_valence_band_eV": 1.11, "below_conduction_band_eV": 0.66}]}, "structure": {"cell": {"a": 5.606, "c": 10.926}, "sites": [["Zn", "4a", 0, 0, 0], ["Si", "4b", 0, 0, 0.5], ["As", "8d", 0.2628, 0.25, 0.125]], "relaxed_in": "r²SCAN", "starting_structure": "a calculated one from the Materials Project"}, "ground_state": {"method": "r²SCAN", "program": "our DFT code", "energy_above_hull_meV_per_atom": 0, "magnetic_order": "none"}, "notes_on_the_results": {"notes": ["Charges from +3 to −3 were calculated, in a supercell of 48 atoms whose images lie 10.4 Å apart. There, at one mean-value k-point, away from Γ, VASP relaxed 24 defect structures with PBEsol, and then, with r²SCAN, the best at each charge that the defect held. A relaxation stops, often at its first step in the second functional, once it is predicted to gain under 4 meV more in the first or 8 meV in the second, and that gain is counted. One that runs out of steps may have up to 50 meV left. The size correction (after Kumagai and Oba) uses a static permittivity of 12.6.", "VASP then ran HSE06 on five of the defect's structures and on the perfect cell, with the atoms held. Those are the states that were stable in r²SCAN or might become so, and the hybrid hasn't tested any other charge. The valence-band top is the perfect cell's highest level, moved by r²SCAN's step from its k-point to the true top, and the gap of 1.8 eV is HSE06's by our DFT code.", "As the Fermi level rises through the gap, the defect's charge goes from +1 to 0, then −1. (+1/0) lies 0.90 eV above the valence-band top and 0.86 eV below the conduction-band bottom. (0/−1) lies 1.11 eV above the valence-band top and 0.66 eV below the conduction-band bottom.", "Counting from the valence-band top, the study from r²SCAN's energies, in the same gap, has (+1/0) at 0.77 eV; (0/−1) at 1.06 eV.", "At a charge of −1, it has 1 Si at 2.22 Å, 1 As at 2.41 Å and 2 Zn at 2.58 to 2.66 Å, and one As atom has moved 1.3 Å away from it. At a charge of 0, with one unpaired electron and 61% of the atoms' spin on two As, it has 1 Si at 2.27 Å, 1 As at 2.34 Å and 2 Zn at 2.65 Å, and one As atom has moved 1.3 Å away from it. At a charge of +1, it has 1 Zn at 2.30 Å and 2 As at 2.40 to 2.45 Å, and one Zn atom has moved 1.0 Å away from it.", "The charge 0 is stable by only 0.11 eV, which is within this method's error, so it may not be stable at all."]}, "run_times": {"this_property": ["Our DFT code, r²SCAN single point (8 atoms, 75 k-points): 4 s on 4 vCPUs (AMD EPYC).", "Our DFT code, HSE06 single point with band energies (8 atoms, 5×5×5 k-mesh, bands at 3 k-points): 44 s on 16 vCPUs (AMD EPYC).", "Our DFT code, r²SCAN single point with band energies (8 atoms, 5×5×5 k-mesh, bands at 4 k-points): 4 s on 4 vCPUs (AMD EPYC).", "Our DFT code, r²SCAN DFPT Γ-point phonons, permittivity and Born charges with their ground state (8 atoms, 147 k-points, 9×9×9 k-mesh for the density and further k-points of its own for the field's response): 49 s on 16 vCPUs (AMD EPYC).", "pydefect, finite-size charge corrections, 32 runs: 1 to 3 s each on 4 vCPUs (AMD EPYC), summing to 64 s.", "Its runs, timed or not, include those on the perfect crystal, and the semilocal search for the defect's structures."]}}